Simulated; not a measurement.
{"material": "ScPt on 4H-SiC(0001)", "family": "contacts to silicon carbide", "design": {"semiconductor": "4H-SiC", "face": "(0001)", "contact": "ScPt"}, "name": "ScPt on 4H-SiC(0001)", "semiconductor": "4H-SiC", "semiconductor_face": "(0001)", "contact": "ScPt", "contact_structure": "relaxed from COD 1523662", "contact_space_group": "Pm-3m", "spin": "none, so any magnetic order is left out", "terminating_element": null, "segregated_element": null, "method": "Periodic cells of alternating semiconductor and contact, each with two interfaces and its own orientation of the contact, which takes the strain. The learned potential PET-MAD chose each cell's endings and arrangement. Our DFT code then relaxed all but the semiconductor's middle in r²SCAN (PAW, 480 eV). A barrier joins r²SCAN's Fermi level to the bulk's HSE06 band edges through the electrostatic potential in that middle, with spin–orbit coupling in the valence edge. It is the named face's, and the interface energy is the mean of that face's and the opposite one's. The interface energy is against the bulk semiconductor and the strained contact, whose strain energy is the learned potential's, at the chemical potentials given, which are in the middle of any range that is left free, and against the pure element for any added atoms. That with no reservoir has each cell at the potentials that favour it least, of those that the two crystals allow. A relaxation has settled once its forces are under 0.12 eV/Å and the next step promises under 0.03 eV, or once they are under 0.35 eV/Å and two steps have gained under 0.03 eV.", "check_against_measurements": {"summary": "This method failed its comparison with measurements on such contacts. Against 8 published barriers of cleanly laid or reacted contacts on bare 6H-SiC, it was 0.39 eV off (root mean square), and 0.18 eV too high on average. Seven more, on oxygen-covered 3C-SiC, were 0.71 eV too low. Over all 15, the difference between two contacts was 0.51 eV off, which is worse than the 0.41 eV of predicting none, and had the right sign in only 12 of 23 pairs that differ by 0.2 eV or more. Most compounds, and interface energies, are unchecked. The calculated gaps are 0.11 to 0.14 eV under the measured ones in Hara's thesis (Kyoto University). So these values are this method's, and aren't known to be a real contact's.", "properties": {}}, "notes": ["on this polar face the barrier is rough, as the potential's slope in the semiconductor's middle is followed in a straight line to the face", "every interface is clean and at 0 K; the search lets the outer 3 to 4 Å of each crystal mix, which for a reactive metal can take up most or all of the contact, as that may be only 11 Å thick", "the search is short and can miss the lowest arrangement, and the barriers have no image lowering or band bending", "the k-mesh is shifted to leave out the zone's centre, so states at a band's very edge aren't sampled; a negative barrier means that the Fermi level lies in the band, and its size is rough", "VASP supplied the band edges' small steps from the k-mesh to the true extrema, and the spin–orbit shift", "the search could add or remove outer atoms, so the element that meets the contact needn't be the one that usually ends this face"], "electron_barrier_eV": 1.32, "hole_barrier_eV": 1.82, "hse06_band_gap_eV": 3.14, "interface_energy_J_per_m2": 1.68, "interface_energy_with_no_reservoir_J_per_m2": 2.42, "values_are": "means over the cells", "cells_without_a_result": 0, "barrier_standard_error_eV": 0.19, "barrier_standard_error_is": "from the 0.27 eV by which such a contact's cells usually scatter", "chemical_potentials_against_the_elements_eV": {"Si": -0.36, "C": -0.36, "Sc": -1.32, "Pt": -1.32}, "cells": [{"contact_face": "(111)", "contact_strains_percent": [1.1, 1.1], "area_angstrom2": 57.4, "formula": "C56Pt22Sc20Si61", "electron_barrier_eV": 1.33, "hole_barrier_eV": 1.8, "interface_energy_J_per_m2": 1.6, "rough_electron_barrier_at_the_opposite_face_eV": 1.99, "k_mesh": [4, 4, 1], "largest_force_eV_per_angstrom": 0.09, "relaxation_settled": true, "thickest_mixed_layer_angstrom": 0.0, "contact_atoms": 42, "contact_atoms_over_3.6_angstrom_from_the_semiconductors": 27, "structure_from_the_learned_potential": {"lattice_angstrom": [[-1.538, 7.991, 0.0], [-6.152, -5.327, 0.0], [-1.981, -4.476, 35.049]], "species": ["Pt", "Pt", "Pt", "Sc", "Sc", "Sc", "Pt", "Pt", "Pt", "Pt", "Sc", "Sc", "Si", "Si", "Si", "Si", "Si", "C", "C", "C", "C", "C", "C", "C", "Si", "Si", "Si", "Si", "Si", "Si", "Si", "C", "C", "C", "C", "C", "C", "C", "Si", "Si", "Si", "Si", "Si", "Si", "Si", "C", "C", "C", "C", "C", "C", "C", "Si", "Si", "Si", "Si", "Si", "Si", "Si", "C", "C", "C", "C", "C", "C", "C", "Si", "Si", "Si", "Si", "Si", "Si", "Si", "C", "C", "C", "C", "C", "C", "C", "Si", "Si", "Si", "Si", "Si", "Si", "Si", "C", "C", "C", "C", "C", "C", "C", "Si", "Si", "Si", "Si", "Si", "Si", "Si", "C", "C", "C", "C", "C", "C", "C", "Si", "Si", "Si", "Si", "Si", "Si", "Si", "C", "C", "C", "C", "C", "C", "C", "Si", "Si", "Si", "Si", "Si", "Si", "Si", "Pt", "Pt", "Pt", "Sc", "Sc", "Sc", "Pt", "Pt", "Pt", "Sc", "Sc", "Sc", "Pt", "Pt", "Pt", "Sc", "Sc", "Sc", "Pt", "Pt", "Pt", "Sc", "Sc", "Sc", "Pt", "Pt", "Pt", "Sc", "Sc", "Sc"], "cartesian_positions_angstrom": [[-5.749, -1.663, -13.827], [-1.163, -0.96, -13.239], [-4.288, 2.622, -13.228], [-3.455, -2.552, -12.516], [-1.589, 1.724, -12.475], [-6.326, 0.751, -12.257], [-3.637, 0.058, -11.775], [-2.811, 4.325, -11.349], [-6.321, 3.422, -11.175], [-6.074, -1.868, -11.124], [-1.493, -0.903, -10.267], [-3.621, 2.031, -10.056], [-4.708, 4.703, -9.794], [-4.318, -1.114, -9.762], [-0.338, 1.579, -9.737], [-1.238, 4.789, -9.702], [-6.419, 1.661, -9.62], [-4.612, 4.424, -7.898], [-1.537, -0.9, -7.889], [-3.095, 1.778, -7.883], [-6.172, -3.558, -7.877], [-4.594, -0.898, -7.884], [-1.509, 4.46, -7.867], [-6.161, 1.78, -7.786], [-1.585, 0.861, -7.287], [-3.063, 3.529, -7.28], [-3.036, -1.772, -7.252], [-4.592, 0.887, -7.24], [-6.138, -1.783, -7.256], [-6.161, 3.566, -7.242], [-1.581, 6.237, -7.207], [-1.539, 0.886, -5.358], [-3.072, 3.558, -5.367], [-6.148, -1.779, -5.359], [-1.541, 6.215, -5.323], [-3.076, -1.782, -5.348], [-4.614, 0.879, -5.342], [-6.15, 3.558, -5.351], [-6.159, -3.557, -4.73], [-1.537, 4.438, -4.726], [-4.61, -0.894, -4.725], [-6.15, 1.774, -4.724], [-1.542, -0.883, -4.726], [-3.071, 1.776, -4.737], [-4.609, 4.44, -4.728], [-6.152, -3.552, -2.836], [-1.538, 4.44, -2.836], [-4.614, -0.888, -2.836], [-6.152, 1.776, -2.836], [-1.538, -0.888, -2.836], [-3.076, 1.776, -2.836], [-4.614, 4.44, -2.836], [-4.614, -2.664, -2.205], [-6.152, 0.0, -2.205], [-3.076, 0.0, -2.205], [-4.614, 2.664, -2.205], [0.0, 0.0, -2.205], [-1.538, 2.664, -2.205], [-3.076, 5.327, -2.205], [-4.614, -2.664, -0.312], [-6.152, 0.0, -0.312], [-3.076, 0.0, -0.312], [-4.614, 2.664, -0.312], [0.0, 0.0, -0.312], [-1.538, 2.664, -0.312], [-3.076, 5.327, -0.312], [-6.152, -3.552, 0.312], [-1.538, 4.44, 0.312], [-4.614, -0.888, 0.312], [-6.152, 1.776, 0.312], [-1.538, -0.888, 0.312], [-3.076, 1.776, 0.312], [-4.614, 4.44, 0.312], [-6.152, -3.552, 2.199], [-1.538, 4.44, 2.199], [-4.614, -0.888, 2.199], [-6.152, 1.776, 2.199], [-1.538, -0.888, 2.199], [-3.076, 1.776, 2.199], [-4.614, 4.44, 2.199], [-1.538, 0.888, 2.83], [-3.076, 3.552, 2.83], [-6.152, -1.776, 2.83], [-1.538, 6.215, 2.83], [-3.076, -1.776, 2.83], [-4.614, 0.888, 2.83], [-6.152, 3.552, 2.83], [-1.535, 0.897, 4.726], [-3.076, 3.558, 4.732], [-6.15, -1.774, 4.725], [-1.531, 6.212, 4.726], [-3.082, -1.778, 4.726], [-4.607, 0.887, 4.731], [-6.155, 3.548, 4.731], [-6.15, -3.542, 5.356], [-1.531, 4.436, 5.356], [-4.619, -0.89, 5.357], [-6.142, 1.77, 5.351], [-1.538, -0.887, 5.317], [-3.073, 1.786, 5.353], [-4.623, 4.437, 5.352], [-1.537, -0.886, 7.185], [-6.137, 1.77, 7.25], [-3.075, 1.792, 7.252], [-4.625, 4.433, 7.251], [-4.626, -0.888, 7.259], [-6.145, -3.535, 7.258], [-1.529, 4.428, 7.256], [-3.077, 5.331, 7.806], [-3.072, 0.003, 7.811], [-7.687, 2.663, 7.802], [-4.612, 2.665, 7.909], [-4.601, -2.656, 7.913], [-1.539, 2.654, 7.914], [-6.161, 0.006, 7.911], [-3.072, -0.012, 9.667], [-3.068, 5.341, 9.658], [-0.01, 0.004, 9.653], [-4.612, 2.665, 9.859], [-4.58, -2.646, 9.868], [-1.548, 2.628, 9.87], [-6.184, 0.021, 9.863], [-1.531, -0.884, 10.307], [-6.117, -3.604, 10.408], [-1.609, 4.439, 10.426], [-4.587, -0.824, 10.431], [-4.507, 4.468, 10.48], [-3.113, 1.668, 10.493], [-6.222, 1.851, 10.468], [-3.951, 0.171, 12.527], [-2.824, 4.573, 12.509], [-5.649, -4.743, 12.467], [-4.642, 2.691, 13.1], [-6.186, -1.776, 13.059], [-1.601, -0.865, 13.171], [-3.592, -2.62, 14.222], [-2.13, 1.77, 14.272], [-6.729, 0.87, 14.182], [-4.176, 0.024, 15.177], [-2.594, 4.434, 15.16], [-5.651, -4.405, 15.075], [-4.643, 2.69, 15.96], [-6.195, -1.783, 15.752], [-1.553, -0.838, 15.915], [-2.095, 1.829, 16.999], [-3.64, -2.619, 16.942], [-6.715, 0.881, 16.927], [-5.581, -4.344, 17.821], [-2.633, 4.373, 18.086], [-4.283, 0.078, 18.078], [-4.694, 2.679, 18.927], [-6.237, -1.762, 18.899], [-1.622, -0.842, 18.632], [-2.197, 1.841, 19.923], [-3.617, -2.557, 19.774], [-6.824, 0.85, 19.716], [-5.726, -4.374, 20.565], [-2.634, 4.395, 20.853], [-4.233, -0.021, 20.848]]}, "structure_relaxed_in_r2scan": {"lattice_angstrom": [[-1.538, 7.991, 0.0], [-6.152, -5.327, 0.0], [-1.969, -4.443, 35.013]], "species": ["Pt", "Pt", "Pt", "Sc", "Sc", "Sc", "Pt", "Pt", "Pt", "Pt", "Sc", "Sc", "Si", "Si", "Si", "Si", "Si", "C", "C", "C", "C", "C", "C", "C", "Si", "Si", "Si", "Si", "Si", "Si", "Si", "C", "C", "C", "C", "C", "C", "C", "Si", "Si", "Si", "Si", "Si", "Si", "Si", "C", "C", "C", "C", "C", "C", "C", "Si", "Si", "Si", "Si", "Si", "Si", "Si", "C", "C", "C", "C", "C", "C", "C", "Si", "Si", "Si", "Si", "Si", "Si", "Si", "C", "C", "C", "C", "C", "C", "C", "Si", "Si", "Si", "Si", "Si", "Si", "Si", "C", "C", "C", "C", "C", "C", "C", "Si", "Si", "Si", "Si", "Si", "Si", "Si", "C", "C", "C", "C", "C", "C", "C", "Si", "Si", "Si", "Si", "Si", "Si", "Si", "C", "C", "C", "C", "C", "C", "C", "Si", "Si", "Si", "Si", "Si", "Si", "Si", "Pt", "Pt", "Pt", "Sc", "Sc", "Sc", "Pt", "Pt", "Pt", "Sc", "Sc", "Sc", "Pt", "Pt", "Pt", "Sc", "Sc", "Sc", "Pt", "Pt", "Pt", "Sc", "Sc", "Sc", "Pt", "Pt", "Pt", "Sc", "Sc", "Sc"], "cartesian_positions_angstrom": [[-5.73, -1.679, -13.785], [-1.17, -0.961, -13.239], [-4.291, 2.618, -13.237], [-3.454, -2.563, -12.525], [-1.606, 1.687, -12.475], [-6.36, 0.766, -12.278], [-3.729, 0.056, -11.704], [-2.847, 4.344, -11.349], [-6.424, 3.426, -11.179], [-6.153, -1.845, -11.115], [-1.474, -0.883, -10.266], [-3.526, 2.048, -10.035], [-4.741, 4.656, -9.788], [-4.359, -1.182, -9.749], [-0.36, 1.617, -9.708], [-1.291, 4.794, -9.692], [-6.33, 1.655, -9.641], [-4.612, 4.425, -7.898], [-1.529, -0.896, -7.903], [-3.08, 1.78, -7.867], [-6.177, -3.554, -7.865], [-4.587, -0.902, -7.888], [-1.509, 4.469, -7.86], [-6.155, 1.778, -7.8], [-1.575, 0.861, -7.27], [-3.063, 3.532, -7.272], [-3.029, -1.77, -7.254], [-4.584, 0.89, -7.249], [-6.14, -1.779, -7.247], [-6.16, 3.563, -7.245], [-1.572, 6.242, -7.209], [-1.538, 0.884, -5.35], [-3.072, 3.559, -5.361], [-6.148, -1.775, -5.353], [-1.541, 6.217, -5.325], [-3.073, -1.779, -5.351], [-4.613, 0.879, -5.347], [-6.149, 3.558, -5.352], [-6.156, -3.555, -4.73], [-1.538, 4.441, -4.726], [-4.61, -0.892, -4.726], [-6.149, 1.774, -4.727], [-1.54, -0.884, -4.722], [-3.071, 1.774, -4.736], [-4.609, 4.443, -4.729], [-6.152, -3.552, -2.836], [-1.538, 4.44, -2.836], [-4.614, -0.888, -2.836], [-6.152, 1.776, -2.836], [-1.538, -0.888, -2.836], [-3.076, 1.776, -2.836], [-4.614, 4.44, -2.836], [-4.614, -2.664, -2.205], [-6.152, 0.0, -2.205], [-3.076, 0.0, -2.205], [-4.614, 2.664, -2.205], [0.0, 0.0, -2.205], [-1.538, 2.664, -2.205], [-3.076, 5.327, -2.205], [-4.614, -2.664, -0.312], [-6.152, 0.0, -0.312], [-3.076, 0.0, -0.312], [-4.614, 2.664, -0.312], [0.0, 0.0, -0.312], [-1.538, 2.664, -0.312], [-3.076, 5.327, -0.312], [-6.152, -3.552, 0.312], [-1.538, 4.44, 0.312], [-4.614, -0.888, 0.312], [-6.152, 1.776, 0.312], [-1.538, -0.888, 0.312], [-3.076, 1.776, 0.312], [-4.614, 4.44, 0.312], [-6.152, -3.552, 2.199], [-1.538, 4.44, 2.199], [-4.614, -0.888, 2.199], [-6.152, 1.776, 2.199], [-1.538, -0.888, 2.199], [-3.076, 1.776, 2.199], [-4.614, 4.44, 2.199], [-1.538, 0.888, 2.83], [-3.076, 3.552, 2.83], [-6.152, -1.776, 2.83], [-1.538, 6.215, 2.83], [-3.076, -1.776, 2.83], [-4.614, 0.888, 2.83], [-6.152, 3.552, 2.83], [-1.537, 0.896, 4.727], [-3.078, 3.557, 4.731], [-6.152, -1.775, 4.724], [-1.533, 6.211, 4.727], [-3.083, -1.777, 4.727], [-4.609, 0.887, 4.73], [-6.156, 3.549, 4.731], [-6.15, -3.543, 5.356], [-1.533, 4.434, 5.355], [-4.622, -0.89, 5.356], [-6.145, 1.771, 5.352], [-1.538, -0.887, 5.325], [-3.075, 1.785, 5.352], [-4.622, 4.437, 5.352], [-1.54, -0.885, 7.191], [-6.143, 1.772, 7.248], [-3.078, 1.788, 7.248], [-4.624, 4.436, 7.249], [-4.63, -0.888, 7.256], [-6.147, -3.537, 7.257], [-1.533, 4.429, 7.255], [-3.078, 5.335, 7.823], [-3.074, -0.0, 7.825], [-7.694, 2.663, 7.822], [-4.615, 2.666, 7.898], [-4.605, -2.656, 7.91], [-1.541, 2.652, 7.91], [-6.166, 0.006, 7.907], [-3.071, -0.012, 9.678], [-3.072, 5.351, 9.675], [-0.019, 0.001, 9.674], [-4.616, 2.669, 9.838], [-4.586, -2.649, 9.866], [-1.55, 2.632, 9.865], [-6.184, 0.021, 9.859], [-1.541, -0.88, 10.4], [-6.125, -3.601, 10.413], [-1.608, 4.441, 10.416], [-4.592, -0.832, 10.414], [-4.52, 4.465, 10.455], [-3.115, 1.686, 10.461], [-6.215, 1.847, 10.447], [-3.862, 0.175, 12.475], [-2.886, 4.622, 12.465], [-5.657, -4.812, 12.444], [-4.628, 2.682, 13.084], [-6.195, -1.786, 13.035], [-1.595, -0.87, 13.203], [-3.653, -2.58, 14.205], [-2.054, 1.774, 14.231], [-6.746, 0.819, 14.168], [-4.188, 0.046, 15.112], [-2.609, 4.397, 15.097], [-5.634, -4.416, 15.044], [-4.645, 2.667, 15.952], [-6.174, -1.794, 15.773], [-1.576, -0.883, 15.988], [-2.077, 1.802, 16.945], [-3.653, -2.617, 16.912], [-6.739, 0.878, 16.892], [-5.609, -4.355, 17.811], [-2.599, 4.355, 17.944], [-4.313, 0.061, 18.012], [-4.666, 2.674, 18.864], [-6.226, -1.753, 18.862], [-1.626, -0.85, 18.664], [-2.158, 1.838, 19.834], [-3.608, -2.598, 19.736], [-6.798, 0.904, 19.674], [-5.698, -4.348, 20.554], [-2.61, 4.404, 20.768], [-4.222, -0.013, 20.796]]}}, {"contact_face": "(111)", "contact_strains_percent": [-0.7, -0.7], "area_angstrom2": 73.7, "formula": "C81Pt28Sc24Si88", "electron_barrier_eV": 1.3, "hole_barrier_eV": 1.84, "interface_energy_J_per_m2": 1.77, "rough_electron_barrier_at_the_opposite_face_eV": 1.94, "k_mesh": [4, 4, 1], "largest_force_eV_per_angstrom": 0.06, "relaxation_settled": true, "thickest_mixed_layer_angstrom": 0.0, "contact_atoms": 52, "contact_atoms_over_3.6_angstrom_from_the_semiconductors": 34, "structure_from_the_learned_potential": {"lattice_angstrom": [[9.227, 0.0, 0.0], [-4.614, 7.991, 0.0], [-0.022, -3.526, 37.279]], "species": ["Sc", "Sc", "Sc", "Sc", "Pt", "Pt", "Pt", "Pt", "Sc", "Sc", "Sc", "Pt", "Pt", "Pt", "Sc", "Si", "Pt", "Si", "Si", "Si", "Si", "Si", "Si", "C", "C", "C", "C", "C", "C", "C", "C", "C", "Si", "Si", "Si", "Si", "Si", "Si", "Si", "Si", "Si", "C", "C", "C", "C", "C", "C", "C", "C", "C", "Si", "Si", "Si", "Si", "Si", "Si", "Si", "Si", "Si", "C", "C", "C", "C", "C", "C", "C", "C", "C", "Si", "Si", "Si", "Si", "Si", "Si", "Si", "Si", "Si", "C", "C", "C", "C", "C", "C", "C", "C", "C", "Si", "Si", "Si", "Si", "Si", "Si", "Si", "Si", "Si", "C", "C", "C", "C", "C", "C", "C", "C", "C", "Si", "Si", "Si", "Si", "Si", "Si", "Si", "Si", "Si", "C", "C", "C", "C", "C", "C", "C", "C", "C", "Si", "Si", "Si", "Si", "Si", "Si", "Si", "Si", "Si", "C", "C", "C", "C", "C", "C", "C", "C", "C", "Si", "Si", "Si", "Si", "Si", "Si", "Si", "Si", "Si", "C", "C", "C", "C", "C", "C", "C", "C", "C", "Si", "Si", "Si", "Si", "Si", "Si", "Si", "Si", "Si", "C", "C", "C", "C", "C", "C", "C", "C", "C", "Si", "Si", "Si", "Si", "Si", "Si", "Si", "Si", "Si", "Pt", "Pt", "Pt", "Pt", "Pt", "Sc", "Sc", "Sc", "Sc", "Pt", "Pt", "Pt", "Sc", "Sc", "Sc", "Sc", "Pt", "Pt", "Pt", "Pt", "Sc", "Sc", "Sc", "Sc", "Pt", "Pt", "Pt", "Pt", "Sc", "Sc", "Sc", "Sc", "Pt", "Pt", "Pt", "Pt"], "cartesian_positions_angstrom": [[4.627, 2.65, -16.54], [-2.358, 6.682, -16.327], [2.382, 6.681, -16.319], [0.013, 2.574, -16.314], [4.623, 5.253, -15.752], [6.881, 1.347, -15.731], [2.375, 1.353, -15.748], [0.004, 5.32, -15.376], [4.617, 0.19, -14.518], [2.488, 3.888, -14.516], [6.754, 3.892, -14.518], [-2.042, 6.503, -13.538], [2.041, 6.505, -13.533], [-0.002, 2.967, -13.532], [-4.602, 7.987, -12.866], [0.001, 5.322, -12.587], [4.59, 2.659, -12.431], [1.914, 2.472, -12.187], [3.428, 5.092, -12.189], [5.802, 5.086, -12.19], [7.306, 2.478, -12.188], [6.122, 0.422, -12.188], [3.1, 0.418, -12.189], [-0.001, 5.325, -10.573], [-4.615, 7.988, -10.541], [6.134, 0.029, -10.352], [1.57, 2.659, -10.351], [3.093, 5.297, -10.353], [6.132, 5.296, -10.354], [3.09, 0.027, -10.352], [7.653, 2.66, -10.352], [4.611, 2.662, -10.245], [-0.002, 1.738, -9.838], [3.105, 7.119, -9.838], [-3.108, 7.118, -9.838], [1.529, 4.442, -9.815], [-0.002, 7.091, -9.814], [-1.53, 4.442, -9.814], [4.612, 4.417, -9.674], [3.092, 1.783, -9.673], [6.132, 1.784, -9.673], [-0.002, 1.767, -7.913], [-3.083, 7.104, -7.913], [3.081, 7.105, -7.914], [-0.001, 7.089, -7.906], [1.527, 4.444, -7.907], [-1.528, 4.443, -7.906], [4.612, 4.441, -7.814], [6.153, 1.772, -7.814], [3.072, 1.772, -7.813], [1.542, 6.216, -7.269], [-1.543, 6.216, -7.269], [-0.0, 3.544, -7.269], [7.701, 0.879, -7.247], [4.613, 6.228, -7.247], [1.524, 0.878, -7.246], [3.064, 3.556, -7.224], [6.162, 3.556, -7.224], [4.613, 0.873, -7.223], [1.54, 6.216, -5.362], [4.614, 0.88, -5.336], [3.07, 3.555, -5.337], [4.614, 6.221, -5.35], [7.695, 0.884, -5.349], [6.158, 3.554, -5.337], [-1.54, 6.216, -5.363], [1.532, 0.884, -5.349], [0.0, 3.549, -5.363], [3.076, 7.103, -4.726], [6.156, 1.773, -4.725], [4.614, 4.443, -4.725], [-3.076, 7.102, -4.726], [0.0, 1.774, -4.726], [-1.534, 4.441, -4.727], [-0.0, 7.098, -4.727], [3.072, 1.773, -4.725], [1.534, 4.441, -4.727], [3.076, 7.103, -2.836], [6.152, 1.776, -2.836], [4.614, 4.44, -2.836], [-3.076, 7.103, -2.836], [0.0, 1.776, -2.836], [-1.538, 4.44, -2.836], [0.0, 7.103, -2.836], [3.076, 1.776, -2.836], [1.538, 4.44, -2.836], [0.0, 0.0, -2.205], [7.69, 2.664, -2.205], [6.152, 5.327, -2.205], [-1.538, 7.991, -2.205], [1.538, 2.664, -2.205], [0.0, 5.327, -2.205], [1.538, 7.991, -2.205], [4.614, 2.664, -2.205], [3.076, 5.327, -2.205], [0.0, 0.0, -0.312], [7.69, 2.664, -0.312], [6.152, 5.327, -0.312], [-1.538, 7.991, -0.312], [1.538, 2.664, -0.312], [0.0, 5.327, -0.312], [1.538, 7.991, -0.312], [4.614, 2.664, -0.312], [3.076, 5.327, -0.312], [3.076, 7.103, 0.312], [6.152, 1.776, 0.312], [4.614, 4.44, 0.312], [-3.076, 7.103, 0.312], [0.0, 1.776, 0.312], [-1.538, 4.44, 0.312], [0.0, 7.103, 0.312], [3.076, 1.776, 0.312], [1.538, 4.44, 0.312], [3.076, 7.103, 2.199], [6.152, 1.776, 2.199], [4.614, 4.44, 2.199], [-3.076, 7.103, 2.199], [0.0, 1.776, 2.199], [-1.538, 4.44, 2.199], [0.0, 7.103, 2.199], [3.076, 1.776, 2.199], [1.538, 4.44, 2.199], [1.538, 6.215, 2.83], [4.614, 0.888, 2.83], [3.076, 3.552, 2.83], [4.614, 6.215, 2.83], [7.69, 0.888, 2.83], [6.152, 3.552, 2.83], [-1.538, 6.215, 2.83], [1.538, 0.888, 2.83], [0.0, 3.552, 2.83], [1.533, 6.22, 4.728], [4.614, 0.883, 4.729], [3.078, 3.554, 4.734], [4.614, 6.215, 4.734], [7.684, 0.886, 4.721], [6.152, 3.553, 4.734], [-1.532, 6.22, 4.729], [1.544, 0.886, 4.721], [0.001, 3.56, 4.721], [3.069, 7.1, 5.347], [6.145, 1.773, 5.348], [4.615, 4.44, 5.366], [-3.068, 7.1, 5.348], [0.0, 1.777, 5.309], [-1.537, 4.449, 5.348], [0.001, 7.104, 5.371], [3.083, 1.773, 5.348], [1.538, 4.449, 5.348], [0.001, 1.777, 7.176], [-1.539, 4.453, 7.243], [3.087, 1.774, 7.242], [6.142, 1.774, 7.243], [3.067, 7.098, 7.242], [-3.066, 7.098, 7.242], [1.54, 4.453, 7.243], [4.614, 4.441, 7.274], [0.001, 7.105, 7.289], [7.696, 2.662, 7.794], [4.614, 7.998, 7.792], [1.534, 2.662, 7.794], [0.0, 5.318, 7.9], [-1.547, 7.999, 7.899], [6.162, 0.009, 7.9], [3.077, 5.329, 7.903], [6.15, 5.329, 7.904], [4.614, 2.667, 7.905], [-1.521, 2.657, 9.655], [0.0, 0.021, 9.652], [1.521, 2.656, 9.655], [3.078, 5.328, 9.836], [6.147, 5.327, 9.838], [4.613, 2.67, 9.838], [-0.001, 5.296, 9.834], [3.045, 0.019, 9.833], [6.181, 0.021, 9.834], [-0.0, 1.776, 10.333], [0.001, 7.107, 10.422], [1.553, 4.37, 10.421], [3.146, 7.129, 10.42], [-3.146, 7.128, 10.423], [-1.553, 4.37, 10.425], [6.206, 1.829, 10.426], [3.022, 1.828, 10.426], [4.613, 4.443, 10.557], [4.609, 7.319, 12.442], [7.097, 3.013, 12.447], [2.128, 3.014, 12.445], [-0.02, 7.113, 12.712], [4.603, 4.45, 12.972], [4.614, 1.757, 13.12], [2.272, 5.799, 13.12], [-2.291, 5.788, 13.122], [0.001, 1.783, 13.352], [2.285, 0.463, 14.294], [-0.003, 4.421, 14.295], [6.942, 0.466, 14.294], [4.614, 7.01, 15.125], [6.827, 3.167, 15.128], [2.396, 3.166, 15.128], [0.001, 7.111, 15.308], [-2.311, 5.78, 15.972], [0.001, 1.785, 16.15], [2.309, 5.78, 15.967], [4.613, 1.785, 15.969], [6.954, 0.472, 17.05], [4.608, 4.451, 17.017], [2.27, 0.472, 17.051], [-0.002, 4.408, 17.05], [4.608, 7.134, 18.096], [6.926, 3.114, 18.088], [-0.001, 7.112, 18.019], [2.285, 3.113, 18.096], [4.606, 1.78, 18.899], [2.299, 5.783, 18.911], [-0.007, 1.785, 19.06], [-2.309, 5.784, 18.901], [6.995, 0.5, 19.96], [4.606, 4.449, 19.742], [2.216, 0.502, 19.964], [-0.008, 4.357, 19.959]]}, "structure_relaxed_in_r2scan": {"lattice_angstrom": [[9.227, 0.0, 0.0], [-4.614, 7.991, 0.0], [0.013, -3.549, 37.235]], "species": ["Sc", "Sc", "Sc", "Sc", "Pt", "Pt", "Pt", "Pt", "Sc", "Sc", "Sc", "Pt", "Pt", "Pt", "Sc", "Si", "Pt", "Si", "Si", "Si", "Si", "Si", "Si", "C", "C", "C", "C", "C", "C", "C", "C", "C", "Si", "Si", "Si", "Si", "Si", "Si", "Si", "Si", "Si", "C", "C", "C", "C", "C", "C", "C", "C", "C", "Si", "Si", "Si", "Si", "Si", "Si", "Si", "Si", "Si", "C", "C", "C", "C", "C", "C", "C", "C", "C", "Si", "Si", "Si", "Si", "Si", "Si", "Si", "Si", "Si", "C", "C", "C", "C", "C", "C", "C", "C", "C", "Si", "Si", "Si", "Si", "Si", "Si", "Si", "Si", "Si", "C", "C", "C", "C", "C", "C", "C", "C", "C", "Si", "Si", "Si", "Si", "Si", "Si", "Si", "Si", "Si", "C", "C", "C", "C", "C", "C", "C", "C", "C", "Si", "Si", "Si", "Si", "Si", "Si", "Si", "Si", "Si", "C", "C", "C", "C", "C", "C", "C", "C", "C", "Si", "Si", "Si", "Si", "Si", "Si", "Si", "Si", "Si", "C", "C", "C", "C", "C", "C", "C", "C", "C", "Si", "Si", "Si", "Si", "Si", "Si", "Si", "Si", "Si", "C", "C", "C", "C", "C", "C", "C", "C", "C", "Si", "Si", "Si", "Si", "Si", "Si", "Si", "Si", "Si", "Pt", "Pt", "Pt", "Pt", "Pt", "Sc", "Sc", "Sc", "Sc", "Pt", "Pt", "Pt", "Sc", "Sc", "Sc", "Sc", "Pt", "Pt", "Pt", "Pt", "Sc", "Sc", "Sc", "Sc", "Pt", "Pt", "Pt", "Pt", "Sc", "Sc", "Sc", "Sc", "Pt", "Pt", "Pt", "Pt"], "cartesian_positions_angstrom": [[4.585, 2.677, -16.463], [-2.383, 6.7, -16.323], [2.341, 6.707, -16.325], [-0.027, 2.605, -16.325], [4.591, 5.322, -15.646], [6.849, 1.37, -15.728], [2.296, 1.348, -15.643], [-0.007, 5.329, -15.443], [4.615, 0.246, -14.48], [2.502, 3.88, -14.476], [6.706, 3.868, -14.48], [-1.966, 6.461, -13.53], [1.978, 6.46, -13.522], [0.007, 3.046, -13.522], [-4.61, 7.989, -12.825], [0.005, 5.323, -12.535], [4.594, 2.671, -12.52], [1.857, 2.411, -12.183], [3.454, 5.175, -12.183], [5.79, 5.194, -12.18], [7.388, 2.407, -12.186], [6.222, 0.388, -12.186], [3.009, 0.379, -12.18], [0.003, 5.324, -10.55], [-4.611, 7.989, -10.498], [6.146, 0.026, -10.354], [1.571, 2.653, -10.35], [3.101, 5.302, -10.351], [6.133, 5.304, -10.348], [3.086, 0.026, -10.348], [7.663, 2.654, -10.353], [4.614, 2.662, -10.296], [0.003, 1.738, -9.816], [3.109, 7.118, -9.817], [-3.104, 7.119, -9.812], [1.539, 4.438, -9.813], [0.003, 7.097, -9.814], [-1.532, 4.438, -9.814], [4.616, 4.414, -9.687], [3.098, 1.784, -9.686], [6.134, 1.785, -9.692], [0.002, 1.77, -7.899], [-3.078, 7.104, -7.896], [3.081, 7.103, -7.899], [0.002, 7.09, -7.903], [1.53, 4.443, -7.903], [-1.527, 4.443, -7.903], [4.616, 4.437, -7.821], [6.153, 1.774, -7.825], [3.078, 1.774, -7.821], [1.541, 6.214, -7.266], [-1.537, 6.214, -7.266], [0.002, 3.548, -7.266], [7.7, 0.881, -7.247], [4.615, 6.224, -7.245], [1.53, 0.881, -7.245], [3.068, 3.556, -7.228], [6.164, 3.555, -7.23], [4.616, 0.874, -7.23], [1.54, 6.214, -5.359], [4.615, 0.88, -5.339], [3.071, 3.554, -5.338], [4.615, 6.218, -5.347], [7.695, 0.884, -5.348], [6.159, 3.554, -5.339], [-1.538, 6.215, -5.359], [1.535, 0.885, -5.347], [0.002, 3.549, -5.359], [3.077, 7.102, -4.728], [6.156, 1.773, -4.727], [4.615, 4.442, -4.727], [-3.075, 7.102, -4.728], [0.001, 1.775, -4.728], [-1.533, 4.441, -4.728], [0.001, 7.098, -4.728], [3.074, 1.773, -4.726], [1.535, 4.441, -4.728], [3.076, 7.103, -2.836], [6.152, 1.776, -2.836], [4.614, 4.44, -2.836], [-3.076, 7.103, -2.836], [0.0, 1.776, -2.836], [-1.538, 4.44, -2.836], [0.0, 7.103, -2.836], [3.076, 1.776, -2.836], [1.538, 4.44, -2.836], [0.0, 0.0, -2.205], [7.69, 2.664, -2.205], [6.152, 5.327, -2.205], [-1.538, 7.991, -2.205], [1.538, 2.664, -2.205], [0.0, 5.327, -2.205], [1.538, 7.991, -2.205], [4.614, 2.664, -2.205], [3.076, 5.327, -2.205], [0.0, 0.0, -0.312], [7.69, 2.664, -0.312], [6.152, 5.327, -0.312], [-1.538, 7.991, -0.312], [1.538, 2.664, -0.312], [0.0, 5.327, -0.312], [1.538, 7.991, -0.312], [4.614, 2.664, -0.312], [3.076, 5.327, -0.312], [3.076, 7.103, 0.312], [6.152, 1.776, 0.312], [4.614, 4.44, 0.312], [-3.076, 7.103, 0.312], [0.0, 1.776, 0.312], [-1.538, 4.44, 0.312], [0.0, 7.103, 0.312], [3.076, 1.776, 0.312], [1.538, 4.44, 0.312], [3.076, 7.103, 2.199], [6.152, 1.776, 2.199], [4.614, 4.44, 2.199], [-3.076, 7.103, 2.199], [0.0, 1.776, 2.199], [-1.538, 4.44, 2.199], [0.0, 7.103, 2.199], [3.076, 1.776, 2.199], [1.538, 4.44, 2.199], [1.538, 6.215, 2.83], [4.614, 0.888, 2.83], [3.076, 3.552, 2.83], [4.614, 6.215, 2.83], [7.69, 0.888, 2.83], [6.152, 3.552, 2.83], [-1.538, 6.215, 2.83], [1.538, 0.888, 2.83], [0.0, 3.552, 2.83], [1.535, 6.217, 4.727], [4.616, 0.881, 4.728], [3.08, 3.551, 4.735], [4.616, 6.213, 4.734], [7.686, 0.884, 4.722], [6.152, 3.552, 4.735], [-1.53, 6.217, 4.728], [1.546, 0.884, 4.722], [0.002, 3.557, 4.722], [3.071, 7.099, 5.348], [6.147, 1.771, 5.35], [4.616, 4.439, 5.366], [-3.066, 7.098, 5.35], [0.002, 1.775, 5.317], [-1.536, 4.446, 5.35], [0.003, 7.102, 5.37], [3.085, 1.77, 5.35], [1.54, 4.446, 5.348], [0.004, 1.774, 7.18], [-1.537, 4.448, 7.242], [3.09, 1.77, 7.243], [6.146, 1.772, 7.242], [3.072, 7.096, 7.239], [-3.062, 7.095, 7.243], [1.543, 4.447, 7.239], [4.617, 4.438, 7.278], [0.005, 7.1, 7.29], [7.7, 2.658, 7.814], [4.619, 7.997, 7.807], [1.535, 2.657, 7.808], [0.003, 5.311, 7.899], [-1.543, 7.995, 7.901], [6.167, 0.007, 7.899], [3.078, 5.327, 7.9], [6.156, 5.326, 7.907], [4.618, 2.662, 7.907], [-1.511, 2.649, 9.668], [0.008, 0.023, 9.662], [1.522, 2.647, 9.663], [3.082, 5.325, 9.832], [6.149, 5.322, 9.84], [4.618, 2.67, 9.841], [0.003, 5.295, 9.831], [3.062, 0.009, 9.838], [6.182, 0.015, 9.831], [0.006, 1.772, 10.413], [0.019, 7.094, 10.432], [1.552, 4.368, 10.389], [3.146, 7.128, 10.389], [-3.135, 7.125, 10.404], [-1.549, 4.366, 10.417], [6.211, 1.824, 10.416], [3.028, 1.818, 10.404], [4.613, 4.441, 10.574], [4.597, 7.343, 12.408], [7.097, 3.008, 12.445], [2.096, 3.007, 12.408], [-0.108, 7.165, 12.721], [4.558, 4.474, 13.042], [4.605, 1.79, 13.068], [2.205, 5.834, 13.047], [-2.324, 5.776, 13.069], [-0.015, 1.789, 13.299], [2.312, 0.445, 14.302], [-0.03, 4.439, 14.291], [6.91, 0.477, 14.29], [4.602, 6.992, 15.055], [6.789, 3.188, 15.09], [2.402, 3.181, 15.055], [-0.003, 7.11, 15.301], [-2.325, 5.783, 16.053], [-0.002, 1.783, 16.094], [2.297, 5.782, 15.949], [4.599, 1.792, 16.052], [6.948, 0.477, 17.025], [4.593, 4.457, 17.006], [2.256, 0.479, 17.014], [-0.009, 4.408, 17.025], [4.604, 7.122, 17.944], [6.904, 3.124, 17.935], [-0.032, 7.128, 18.053], [2.291, 3.116, 17.944], [4.595, 1.796, 18.929], [2.275, 5.796, 18.877], [-0.008, 1.786, 18.991], [-2.328, 5.786, 18.93], [7.001, 0.517, 19.94], [4.583, 4.463, 19.701], [2.229, 0.496, 19.949], [-0.019, 4.343, 19.94]]}}], "notes_on_the_results": {"notes": ["the search could add or remove atoms at the chemical potentials given, as if from a reservoir, and the interface energy includes what that gained; had the two crystals been their only source, with pure elements left over, the same cells would give 2.42 J/m², or less if those elements reacted in turn"]}, "run_times": ["structure search with the learned potential PET-MAD, 2 runs (159 to 221 atoms): 545 to 688 s each on 16 vCPUs (Intel Xeon).", "r²SCAN relaxation in our DFT code, 2 runs (159 to 221 atoms): 154 to 289 s each on 16 vCPUs (AMD EPYC).", "r²SCAN single point in our DFT code (159 atoms): 413 s on 16 vCPUs (AMD EPYC).", "r²SCAN single point in our DFT code (221 atoms): 408 s on 16 vCPUs (AMD EPYC)."]}